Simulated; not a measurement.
{"formula": "Sc3RhGa3Sn2", "space_group": "P-62m", "property": "orbital make-up of the electronic states", "method": {"name": "r²SCAN, with Löwdin's projections of the states", "program": "our DFT code", "known_error": "In our tests on 61 crystals, our DFT code and VASP agreed within 0.05 eV on a centre and 1 point on a share nine times in ten, but another choice of orbitals often changes a share by 10 to 60% of itself, and typically moves a centre by 0.1 eV, or by 0.3 for an early metal's d and 0.7 for a metal's p."}, "notes": ["Our DFT code projects the states on free atoms' orbitals, made orthogonal by Löwdin's method, and our own script averages over energy, so counts and shares are approximate.", "A shell's centre is the mean energy of the middle 80% of its filled states, over all its element's atoms, and its marks are the means around their 10% and 90% points. Its count includes its share of the bonds, so a formally empty shell has one too.", "Energies are from the Fermi level, and states are counted down to −12 eV, or −17 for Sc 3d, Ga 4s, Ga 4p, Sn 5s and Sn 5p. A shell may have gaps between its marks, so its centre is a mean and needn't be a level. Weight in a distant band can pull a mark far out, and the centre too.", "Densities of states are of both spins, and are converged to about 5%, except beside narrow peaks and in dips. Those at the Fermi level are averaged over about 0.1 eV, so beside a steep edge they take in its tail.", "The rest of the states lies in shells that aren't named, such as most elements' outer s, or in no orbital, as between the atoms. Most metals' empty p shells aren't projected on, so their neighbours' counts and shares take in part of that weight.", "The d shell of Sc is wide enough to take in part of the neighbours' states, so its weight in the filled states and at the Fermi level can be too high.", "These states are calculated without spin–orbit coupling, which would split Sn 5p."], "values": {"filled_shells": {"Sc 3d": {"electrons_per_atom": 1.9, "centre_eV": -2.2, "lower_mark_eV": -6.0, "upper_mark_eV": -0.4}, "Rh 4d": {"electrons_per_atom": 8.3, "centre_eV": -3.19, "lower_mark_eV": -4.8, "upper_mark_eV": -2.0}, "Ga 4s": {"electrons_per_atom": 1.1, "centre_eV": -7.24, "lower_mark_eV": -10.2, "upper_mark_eV": -2.6}, "Ga 4p": {"electrons_per_atom": 2.3, "centre_eV": -3.89, "lower_mark_eV": -8.6, "upper_mark_eV": -1.1}, "Sn 5s": {"electrons_per_atom": 1.3, "centre_eV": -8.34, "lower_mark_eV": -10.3, "upper_mark_eV": -4.3}, "Sn 5p": {"electrons_per_atom": 3.1, "centre_eV": -3.27, "lower_mark_eV": -7.0, "upper_mark_eV": -1.3}}, "states_at_the_fermi_level_per_eV_per_atom": 0.28, "mean_states_per_eV_per_atom_in_ranges_from_the_fermi_level": {"−1.5 to 0 eV": 0.39, "−0.3 to 0 eV": 0.26, "0 to 0.3 eV": 0.39, "0 to 1.5 eV": 0.67}, "shares_at_the_fermi_level_percent": {"Sc 3d": 64, "Ga 4p": 14, "Rh 4d": 7, "Sn 5p": 7, "Ga 4s": 2, "Sn 5s": 1, "the rest": 5}, "states_at_the_fermi_level_per_eV_per_atom_of_its_element": {"Sc 3d": 0.54, "Rh 4d": 0.19, "Ga 4s": 0.017, "Ga 4p": 0.11, "Sn 5s": 0.008, "Sn 5p": 0.082}}, "structure": {"cell": {"a": 6.983, "c": 4.137}, "sites": [["Sc", "3f", 0.3875, 0, 0], ["Rh", "1a", 0, 0, 0], ["Ga", "3g", 0.7724, 0, 0.5], ["Sn", "2d", "1/3", "2/3", 0.5]], "relaxed_in": "r²SCAN", "starting_structure": "a calculated one from the Alexandria database"}, "ground_state": {"method": "r²SCAN", "program": "our DFT code", "energy_above_hull_meV_per_atom": 44, "magnetic_order": "none"}, "notes_on_the_results": {"notes": ["Within 1.5 eV of the Fermi level the density of states, per eV and atom and averaged over about 0.1 eV, is highest (0.97) at +1.10 eV. Within 1.5 eV of the Fermi level it is lowest (0.23) at −0.65 eV."]}, "run_times": {"this_property": ["Our DFT code, r²SCAN single point with density of states (9 atoms, 324 k-points, 1,936-point k-mesh for the density of states): 22 s on 16 vCPUs (AMD EPYC)."]}}